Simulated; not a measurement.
{"formula": "CeC2", "space_group": "I4/mmm", "property": "a calculation that gave no result", "of": "the formation energy and the cohesive energy", "method": {"name": "the RPA on formation and cohesion, starting from the crystal as relaxed in r²SCAN", "program": "VASP 6.6.1", "in_general": "Exact exchange plus correlation in the random-phase approximation (RPA), on r²SCAN's orbitals, for the relaxed crystal, its elements and most free atoms, without vibrations. It takes metals and magnets. In our tests it missed 41 measured formation enthalpies by 0.05 eV per atom on average, and r²SCAN by 0.07. Twelve light insulators' cohesive energies were 0.1 to 0.4 eV per atom below the measurements in Goldzak et al. (2022). VASP gives the exchange and correlation energies. In a second check, our DFT code repeats them for the crystal and most elements, but no free atom. Our own scripts combine and extrapolate runs with several cutoffs, k-meshes, boxes and frozen cores."}, "notes": ["Its times may leave out other runs that it had begun."], "structure": {"cell": {"a": 3.812, "c": 6.394}, "sites": [["Ce", "2a", 0, 0, 0], ["C", "4e", 0, 0, 0.3984]], "relaxed_in": "r²SCAN", "starting_structure": "a measured one from the Crystallography Open Database"}, "notes_on_the_results": {"notes": ["r²SCAN's electrons, on which the RPA rests, did not reach self-consistency."]}, "run_times": {"this_calculation": ["Choice of k-meshes: 1 s on 4 vCPUs (AMD EPYC).", "VASP, r²SCAN ground state, 2 runs (6 atoms, spin-polarised): 2.2 min (18 k-points) and 12 min (3,888 k-points) on 16 vCPUs (Intel Xeon).", "VASP, r²SCAN ground state, with its SCF unconverged (6 atoms, 18 k-points, spin-polarised): 7.7 min on 32 vCPUs (Intel Xeon).", "Together these used 7.9 vCPU-hours."]}}